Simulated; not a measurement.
{"formula": "AuSe3", "space_group": "Pnma", "property": "plasma frequency and Fermi velocity", "method": {"name": "r²SCAN+rVV10", "program": "The DFT code and BoltzTraP2 26.3.1", "known_error": "In our tests on 28 metals, its plasma frequencies missed the measured ones by 13% in the median and were mostly too high, most of all in the magnets Fe and FeSn, at 1.7 and 2.6 times the measured."}, "notes": ["BoltzTraP2 interpolated the bands from 1512 irreducible k-points. The sums over the Fermi surface are at 300 K, without spin–orbit coupling. The plasma frequency is Drude's, unscreened. All electrons are taken to have one mean free path λ, which isn't calculated. Correlations that make electrons heavier are left out."], "values": {"plasma_frequency_eV": 2.17, "rms_fermi_velocity_1e5_m_per_s": 3.34, "resistivity_times_mean_free_path_1e-16_ohm_m2": 41.3, "lowest_plasma_frequency_eV": 1.11, "highest_plasma_frequency_eV": 3.03, "resistivity_times_mean_free_path_along_best_axis_1e-16_ohm_m2": 26.2, "resistivity_times_mean_free_path_along_worst_axis_1e-16_ohm_m2": 144}, "structure": {"cell": {"a": 7.456, "b": 7.073, "c": 8.184}, "sites": [["Au", "4c", 0.0806, 0.25, 0.2602], ["Se", "4c", 0.1576, 0.25, 0.8582], ["Se", "8d", 0.171, 0.519, 0.6808]], "relaxed_in": "r²SCAN+rVV10", "starting_structure": "a calculated one from the Alexandria database"}, "ground_state": {"method": "r²SCAN+rVV10", "program": "dft", "energy_above_hull_meV_per_atom": 127, "magnetic_order": "none"}, "notes_on_the_results": {"notes": ["The plasma frequency is 3.03 eV along b, 1.94 along a and 1.11 along c, with a root mean square of 2.17. On their own k-mesh, these sums have 0.44 states per eV and atom at the Fermi level.", "The resistivity times λ is 26.2 × 10⁻¹⁶ Ω m² along b, 36.4 along a and 144 along c, with a harmonic mean of 41.3."]}, "run_times": {"this_property": ["r²SCAN+rVV10 single point with band energies, 10 runs (16 atoms, 120 k-points): from 23 s (bands at 45 k-points) to 2.6 min (bands at 320 k-points) on 16 vCPUs (Intel Xeon), summing to 12 min.", "BoltzTraP2, band interpolation and Boltzmann transport, 5 runs (16 atoms, 6 bands): from 3 s (45 irreducible k-points) to 17 s (1,512 irreducible k-points) on 4 vCPUs (AMD EPYC), summing to 30 s.", "Together these used 3.2 vCPU-hours."]}}